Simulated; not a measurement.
{"formula": "PrZnSbO", "space_group": "P4/nmm", "property": "large polarons", "method": {"name": "r²SCAN, by Fröhlich's model and Feynman's solution of it, from the band masses, the Born charges and the vibrations at Γ", "program": "our DFT code", "known_error": "In our tests on six simple semiconductors and halides, the electrons' coupling lay within 20% of the value that follows from measurements in five (listed by Devreese, arXiv:cond-mat/0004497) and was half of it in CuCl (whose measured phonon we took from memory), and holes, edges of d or f bands and compounds of Pb, Bi or Po weren't tested; none of those tests used our PAW files with 4f in the core."}, "notes": ["Spin–orbit coupling is left out. Where an edge is made of the levels of Sb, other than s levels, it can change that carrier's mass severalfold, and the other values change with the mass.", "With 4f held in the core, the band edges are those of the other electrons, and the real crystal may have a 4f level between them.", "Masses are in electron masses, at the polar phonons' energy from each band edge, and α is the Fröhlich coupling. The model leaves out short-range forces, which can trap a carrier whatever its α.", "The remaining notes are on the crystal's structure and ground state.", "Pr is calculated as trivalent, with its 4f electrons held in the core, so their moment and levels are left out. Its PAW file is pslibrary's, regenerated with an added f projector that was set by agreement with VASP.", "Pr's filled 4f level can really lie above the anions' bands, and narrow the gap greatly.", "The ground state's band edges weren't searched for again with spin–orbit coupling, so its gap with that may be too wide. The ground state's two gaps alone don't show whether spin–orbit coupling has inverted the bands.", "With spin–orbit coupling a gap in r²SCAN is usually too narrow, unless the bands are inverted, so it needn't be nearer the real one than the gap without.", "The ground state's values with spin–orbit coupling are our DFT code's without it, plus the changes that VASP finds in r²SCAN, since our DFT code can't add it with our PAW files that hold 4f electrons in the core."], "caution": "Some of these results are doubtful; see the notes after them.", "values": {"electron_frohlich_coupling": 0.597, "electron_polaron_binding_meV": 19, "electron_polaron_mass_m_e": 0.21, "hole_frohlich_coupling": 0.988, "hole_polaron_binding_meV": 32, "hole_polaron_mass_m_e": 0.42, "mean_longitudinal_polar_phonon_meV": 32}, "structure": {"origin_choice": 2, "cell": {"a": 4.198, "c": 9.61}, "sites": [["Pr", "2c", 0.25, 0.25, 0.3811], ["Zn", "2a", 0.75, 0.25, 0], ["Sb", "2c", 0.25, 0.25, 0.821], ["O", "2b", 0.75, 0.25, 0.5]], "relaxed_in": "r²SCAN", "starting_structure": "a calculated one from the Materials Project"}, "ground_state": {"method": "r²SCAN", "program": "our DFT code", "energy_above_hull_meV_per_atom": 0, "magnetic_order_without_4f_moments": "none"}, "notes_on_the_results": {"notes": ["ε∞ is 10.31 and ε₀ is 23.5, and 1/ε∞ − 1/ε₀, as a mean over directions, is 0.0552. The longitudinal polar modes that screen most lie between 11 and 60 meV. One mean stands for them only roughly.", "Electrons, at Γ: the conductivity mass is 0.18, and α uses ⟨√m⟩² = 0.23. Summed over the polar modes, α is 0.60, and with a mean phonon of 32 meV the length √(ħ/2mω) is 22.9 Å. The polaron is bound by 19.3 meV, and its mass is 0.21. With the band's anisotropy, the coupling is taken to add to the polaron's mass as α = 0.73 would in a round band. By direction and band, the masses run from about 0.12 to 1.4 or more, so one mass stands for them only roughly.", "Holes, at Γ: the conductivity mass is 0.34, and α uses ⟨√m⟩² = 0.64, over 2 bands. Summed over the polar modes, α is 0.99, and with a mean phonon of 32 meV the length √(ħ/2mω) is 13.7 Å. The polaron is bound by 31.9 meV, and its mass is 0.42. With the band's anisotropy, the coupling is taken to add to the polaron's mass as α = 1.18 would in a round band. By direction and band, the masses run from about 0.12 to 8.7 or more, so one mass stands for them only roughly.", "With so narrow a calculated gap, ε∞ and a light band's mass can be far off, and the polarons' values with them.", "Spin–orbit coupling more than halves the gap in r²SCAN, so these values, which leave it out, may be far off.", "The remaining notes are on the crystal's structure and ground state.", "Without spin–orbit coupling, a narrow gap in r²SCAN of a compound of Sb, Te, Hg or Tl can be too wide as well as too narrow."]}, "run_times": {"this_property": ["Our DFT code, r²SCAN DFPT Γ-point phonons, permittivity and Born charges with their ground state (8 atoms, 256 k-points, 1,024-point k-mesh for the field's response in a reduced basis, 2,048-point k-mesh for the sum of the electric susceptibility): 3.1 min on 16 vCPUs (AMD EPYC).", "Our DFT code, r²SCAN single point with band energies (8 atoms, 128 k-points, bands at 49 k-points): 14 s on 4 vCPUs (AMD EPYC).", "Together these used 50 vCPU-minutes."]}}